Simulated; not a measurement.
{"material": "amorphous SiO₂/largely crystalline HfO₂ with an oxide layer of 75% Lu and 25% Ti", "family": "dipole layers between amorphous silica and largely crystalline hafnia", "design": {"dopant": "Lu", "codopant": "Ti", "share": 25}, "added_cations_1e14_per_cm2": {"Lu": 5.44, "Ti": 1.81}, "method": "Learned potentials made this structure. NEP89 quenched the two films, and PET-MAD relaxed them, and then, with every mass set to 25 u, melted the middle of the stack at 5000 K, held it at 3200 K for 4.5 ps, cooled it to 1400 K in 9 ps and then to 100 K, and relaxed it. r²SCAN at 500 eV (PAW, Γ point, dipole correction) then relaxed it for up to 12 steps, towards 0.12 eV/Å. Atoms tagged 0 stayed where the potentials put them, and those tagged 2 moved as one body. The undoped stacks' and crystalline oxides' values were calculated beforehand in the DFT code, with the same PAW files. A threshold shift is the vacuum step of a blank, which is the same stack with a layer of HfO₂, less this stack's.", "check_against_measurements": "This method missed its check: for six elements, differences between mean shifts were 0.32 V off, where 0.25 was allowed and predicting no change gives 0.44. That supports a large change's direction, and not its size. The other quantities are unchecked. No measured shift was compared for Lu. Measured with Ti alone, in other stacks: about +0.25 V for 1 nm of its oxide (Maeng et al., Applied Physics Letters 96, 082905, 2010).", "limits": "There is no silicon channel, gate metal or fixed charge, and the layer was put at the interface by hand. The potentials have no explicit long-range electrostatics. PET-MAD's energies favour large dipoles more than r²SCAN's do, so it probably exaggerates differences between layers. The slab's free faces can set its gap. The melt's height is fixed by an assumed volume for each oxide, which the added thickness mostly repeats.", "note": "This is one small glass. Its step scatters from glass to glass by 0.6 to 1.2 V, depending on the layer, so only the mean of many is a prediction. A state's shares are as the DFT code divides it among the atoms, and another division would give other shares.", "zero_of_the_shifts": "The blank only adds HfO₂ to HfO₂, which should shift nothing, yet its vacuum step lies 0.26 ± 0.05 V from that of the stack with no layer, for an unknown cause. So the zero of these shifts is unsure by about that much, and those from the blank were mostly more negative than the measured ones. This layer's mean shift is negative from the blank and positive from the stack with no layer, so the calculation doesn't show which way it moves a threshold.", "threshold_shift_of_all_cells_V": {"mean": -0.221, "standard_error": 0.071, "cells": 128, "mean_from_the_stack_with_no_layer": 0.044}, "r2SCAN": {"vacuum_step_hafnia_less_silica_eV": -0.893, "slab_gap_eV": 3.812, "highest_filled_state_shares": {"O": 0.9, "Si": 0.02, "Hf": 0.01, "Ti": 0.0, "Lu": 0.06}, "lowest_empty_state_shares": {"O": 0.23, "Si": 0.0, "Hf": 0.04, "Ti": 0.71, "Lu": 0.02}, "threshold_shift_V": -0.725, "largest_force_left_eV_per_angstrom": 0.083, "dopants": {"Lu": {"effective_coordination_number": 4.67, "oxygen_bond_angstrom": 2.201, "share_of_its_oxygens_on_Si": 0.42, "share_of_its_oxygens_on_Hf": 0.37}, "Ti": {"effective_coordination_number": 4.48, "oxygen_bond_angstrom": 1.874, "share_of_its_oxygens_on_Si": 0.1, "share_of_its_oxygens_on_Hf": 0.7}}, "Si_O_Si_bridges": 44, "oxygens_on_one_Si": 8, "O_O_bonds": 0}, "structure_from_the_learned_potentials": {"cell_angstrom": [10.5, 10.5, 29.0], "elements": "O O O O O O Si Si O Si Si O Si Si O O O Si O O O O O Si O Si O O O O O O Si O O Si Si Si O Si O O O O Si O O O Si O O Si Si Si O Si O O O Si O Si O O O Si O O O Si O O O Hf O Hf O O Hf O O O O O Hf Hf O O O O O O Hf O Hf O O O O Hf O O O O O O Hf Hf Hf Hf O O Hf O O O Hf Hf O O O Hf O O O Hf Hf Hf O Hf O O O Hf Hf O O Hf O O O O O Hf Ti Lu O O O O Lu O O Lu O O O O O Lu Lu Ti Lu O O", "tags": "010010110101110000001111100001100101110110010101000011100010001111111111211221122212122212112112111122211112121122222122212122222121121112112111111111111111111111111", "positions_angstrom": [[6.141, 8.973, 7.377], [10.104, 4.454, 11.28], [9.391, 1.949, 9.137], [10.166, 5.298, 6.331], [1.003, 7.903, 10.042], [6.963, 2.756, 8.489], [8.315, 3.22, 9.29], [9.974, 0.954, 12.343], [1.742, 6.793, 5.559], [4.741, 8.404, 10.272], [8.683, 5.002, 6.937], [9.829, 7.91, 12.075], [8.876, 3.794, 12.145], [6.384, 1.749, 14.312], [5.403, 3.307, 6.531], [3.148, 7.397, 7.735], [1.824, 9.548, 8.06], [3.17, 6.574, 6.331], [3.683, 3.306, 8.509], [4.172, 9.455, 9.126], [4.998, 9.286, 11.589], [9.432, 2.39, 12.776], [8.417, 8.14, 14.388], [3.453, 3.592, 10.115], [6.007, 7.312, 10.003], [0.199, 6.823, 6.081], [8.494, 9.266, 6.653], [4.538, 7.1, 5.602], [6.724, 8.22, 5.081], [3.31, 2.316, 11.128], [1.658, 3.62, 12.732], [7.877, 6.436, 6.715], [0.592, 8.653, 8.647], [2.011, 4.359, 10.214], [10.077, 9.801, 9.13], [9.049, 0.424, 9.552], [0.904, 7.775, 11.652], [6.084, 9.631, 12.747], [7.638, 0.006, 8.891], [8.905, 8.844, 13.011], [6.096, 0.706, 13.065], [3.407, 5.007, 6.582], [8.854, 4.558, 8.51], [1.347, 6.188, 12.054], [5.357, 8.448, 6.02], [8.459, 4.686, 13.385], [4.016, 9.436, 6.362], [2.791, 1.558, 13.822], [8.147, 7.855, 5.871], [7.968, 3.675, 6.251], [6.979, 1.038, 6.544], [7.304, 10.127, 7.364], [2.298, 2.079, 12.4], [4.952, 6.027, 9.862], [1.514, 8.058, 18.133], [4.506, 4.257, 7.498], [0.11, 7.644, 7.483], [5.345, 5.358, 8.411], [7.543, 9.168, 12.21], [3.329, 9.028, 7.81], [9.567, 7.525, 5.103], [6.842, 2.643, 6.879], [7.901, 3.476, 10.849], [9.808, 10.202, 13.411], [3.734, 7.079, 10.343], [6.899, 8.005, 15.068], [4.594, 4.641, 10.676], [1.79, 8.532, 12.756], [6.617, 6.424, 15.226], [1.151, 4.658, 11.533], [9.047, 0.437, 11.144], [1.044, 1.12, 11.932], [10.326, 3.618, 23.917], [3.23, 9.347, 18.534], [10.345, 7.88, 20.163], [10.324, 10.308, 22.391], [5.074, 9.19, 22.104], [6.799, 5.366, 20.16], [5.064, 6.682, 19.684], [5.074, 6.468, 21.905], [5.075, 3.938, 22.095], [6.822, 3.619, 23.914], [1.622, 5.29, 18.221], [8.574, 9.193, 22.098], [5.131, 1.466, 19.872], [6.824, 5.057, 22.385], [10.327, 6.424, 23.856], [10.322, 1.175, 23.868], [6.875, 2.617, 19.981], [1.573, 9.188, 22.1], [10.364, 5.3, 20.167], [3.35, 5.315, 20.196], [1.573, 7.716, 23.488], [3.402, 0.051, 20.214], [3.295, 3.993, 18.526], [8.575, 3.943, 22.102], [8.56, 10.436, 18.258], [10.396, 9.598, 16.405], [8.598, 5.171, 18.246], [6.649, 9.328, 18.311], [5.082, 1.217, 21.907], [8.574, 6.471, 21.902], [3.321, 8.864, 23.919], [4.922, 8.166, 18.217], [3.252, 7.83, 19.976], [1.455, 0.032, 18.543], [6.844, 4.031, 18.418], [1.574, 2.469, 23.493], [8.707, 6.615, 19.69], [5.074, 7.717, 23.491], [5.015, 5.27, 18.181], [10.265, 3.892, 16.286], [10.326, 5.055, 22.385], [3.325, 6.422, 23.86], [1.579, 6.466, 21.902], [10.322, 8.866, 23.915], [3.324, 10.302, 22.39], [10.313, 9.336, 18.718], [6.823, 6.425, 23.859], [6.824, 8.866, 23.917], [8.575, 1.223, 21.907], [1.532, 1.532, 19.839], [1.576, 3.936, 22.098], [0.622, 1.5, 15.357], [3.325, 3.616, 23.915], [3.325, 5.054, 22.385], [8.573, 7.721, 23.487], [5.076, 2.471, 23.489], [3.327, 1.174, 23.86], [8.546, 1.422, 19.782], [1.57, 1.216, 21.91], [6.769, 0.06, 20.188], [6.992, 8.846, 16.44], [6.824, 10.309, 22.392], [10.366, 3.981, 18.372], [10.204, 0.115, 20.318], [5.091, 2.695, 18.206], [8.575, 2.47, 23.494], [7.031, 7.814, 19.559], [10.285, 2.61, 19.968], [6.829, 1.176, 23.867], [7.883, 1.598, 14.872], [3.328, 2.606, 20.027], [1.569, 6.663, 19.766], [0.36, 7.811, 16.465], [9.276, 1.246, 16.301], [5.044, 0.204, 18.219], [1.59, 2.774, 18.177], [5.492, 1.101, 15.549], [1.964, 8.233, 15.564], [5.165, 4.673, 15.317], [3.115, 0.073, 16.576], [3.088, 5.159, 14.799], [1.695, 3.331, 15.268], [8.657, 2.56, 18.045], [3.531, 3.142, 16.418], [9.448, 7.593, 17.849], [0.051, 6.458, 15.244], [5.802, 8.716, 14.069], [1.737, 10.302, 14.899], [8.603, 5.119, 15.43], [4.324, 1.426, 16.767], [1.933, 6.729, 14.173], [5.789, 3.201, 14.011], [6.935, 4.087, 16.436]]}, "structure_after_r2SCAN": {"cell_angstrom": [10.5, 10.5, 29.0], "elements": "O O O O O O Si Si O Si Si O Si Si O O O Si O O O O O Si O Si O O O O O O Si O O Si Si Si O Si O O O O Si O O O Si O O Si Si Si O Si O O O Si O Si O O O Si O O O Si O O O Hf O Hf O O Hf O O O O O Hf Hf O O O O O O Hf O Hf O O O O Hf O O O O O O Hf Hf Hf Hf O O Hf O O O Hf Hf O O O Hf O O O Hf Hf Hf O Hf O O O Hf Hf O O Hf O O O O O Hf Ti Lu O O O O Lu O O Lu O O O O O Lu Lu Ti Lu O O", "tags": "010010110101110000001111100001100101110110010101000011100010001111111111211221122212122212112112111122211112121122222122212122222121121112112111111111111111111111111", "positions_angstrom": [[6.141, 8.973, 7.377], [10.09, 4.444, 11.22], [9.391, 1.949, 9.137], [10.166, 5.298, 6.331], [1.023, 7.881, 10.009], [6.963, 2.756, 8.489], [8.316, 3.216, 9.285], [9.948, 0.949, 12.33], [1.742, 6.793, 5.559], [4.722, 8.377, 10.251], [8.683, 5.002, 6.937], [9.818, 7.906, 11.986], [8.87, 3.793, 12.11], [6.375, 1.708, 14.167], [5.403, 3.307, 6.531], [3.148, 7.397, 7.735], [1.824, 9.548, 8.06], [3.17, 6.574, 6.331], [3.683, 3.306, 8.509], [4.172, 9.455, 9.126], [4.934, 9.24, 11.576], [9.454, 2.406, 12.745], [8.398, 8.061, 14.276], [3.453, 3.59, 10.104], [5.999, 7.3, 10.003], [0.199, 6.823, 6.081], [8.494, 9.266, 6.653], [4.538, 7.1, 5.602], [6.724, 8.22, 5.081], [3.283, 2.29, 11.071], [1.633, 3.588, 12.667], [7.877, 6.436, 6.715], [0.592, 8.653, 8.647], [2.022, 4.376, 10.184], [10.077, 9.801, 9.13], [9.047, 0.424, 9.55], [0.894, 7.767, 11.613], [6.07, 9.603, 12.67], [7.638, 0.006, 8.891], [8.876, 8.814, 12.924], [6.081, 0.684, 12.913], [3.407, 5.007, 6.582], [8.854, 4.558, 8.51], [1.325, 6.178, 12.015], [5.357, 8.448, 6.02], [8.441, 4.708, 13.322], [4.016, 9.436, 6.362], [2.81, 1.525, 13.739], [8.147, 7.855, 5.871], [7.968, 3.675, 6.251], [6.979, 1.038, 6.544], [7.304, 10.127, 7.364], [2.275, 2.047, 12.337], [4.951, 6.014, 9.864], [1.512, 7.989, 17.988], [4.506, 4.257, 7.498], [0.11, 7.644, 7.483], [5.345, 5.358, 8.411], [7.515, 9.119, 12.116], [3.329, 9.028, 7.81], [9.567, 7.525, 5.103], [6.842, 2.643, 6.879], [7.882, 3.462, 10.834], [9.766, 10.169, 13.366], [3.714, 7.054, 10.312], [6.887, 7.971, 14.971], [4.596, 4.63, 10.678], [1.776, 8.548, 12.7], [6.588, 6.4, 15.146], [1.133, 4.647, 11.486], [9.009, 0.445, 11.136], [1.018, 1.08, 11.899], [10.323, 3.545, 23.744], [3.233, 9.276, 18.368], [10.337, 7.811, 20.001], [10.321, 10.236, 22.219], [5.072, 9.117, 21.932], [6.796, 5.284, 19.984], [5.065, 6.601, 19.51], [5.071, 6.395, 21.732], [5.072, 3.866, 21.922], [6.82, 3.546, 23.742], [1.633, 5.218, 18.07], [8.571, 9.121, 21.926], [5.131, 1.394, 19.709], [6.822, 4.984, 22.213], [10.324, 6.352, 23.684], [10.319, 1.102, 23.696], [6.883, 2.535, 19.826], [1.571, 9.116, 21.927], [10.359, 5.227, 19.995], [3.36, 5.243, 20.03], [1.571, 7.643, 23.316], [3.409, -0.023, 20.043], [3.299, 3.924, 18.37], [8.572, 3.87, 21.93], [8.561, 10.355, 18.104], [10.404, 9.534, 16.249], [8.598, 5.103, 18.07], [6.64, 9.266, 18.188], [5.079, 1.144, 21.735], [8.572, 6.398, 21.73], [3.319, 8.792, 23.746], [4.927, 8.095, 18.065], [3.252, 7.757, 19.806], [1.452, -0.046, 18.392], [6.852, 3.945, 18.262], [1.572, 2.396, 23.321], [8.708, 6.541, 19.517], [5.071, 7.645, 23.319], [5.012, 5.2, 17.998], [10.272, 3.866, 16.15], [10.324, 4.982, 22.213], [3.322, 6.349, 23.688], [1.576, 6.393, 21.73], [10.32, 8.793, 23.743], [3.322, 10.23, 22.218], [10.31, 9.264, 18.564], [6.821, 6.352, 23.687], [6.822, 8.794, 23.745], [8.573, 1.15, 21.735], [1.53, 1.461, 19.671], [1.574, 3.863, 21.926], [0.598, 1.449, 15.192], [3.323, 3.543, 23.743], [3.323, 4.982, 22.213], [8.571, 7.648, 23.315], [5.073, 2.398, 23.317], [3.324, 1.101, 23.687], [8.55, 1.348, 19.62], [1.568, 1.143, 21.738], [6.766, -0.018, 20.025], [7.016, 8.824, 16.322], [6.822, 10.236, 22.22], [10.368, 3.911, 18.227], [10.204, 0.046, 20.152], [5.104, 2.627, 18.057], [8.572, 2.398, 23.322], [7.036, 7.734, 19.4], [10.286, 2.539, 19.809], [6.826, 1.103, 23.695], [7.869, 1.51, 14.717], [3.328, 2.53, 19.856], [1.571, 6.595, 19.603], [0.39, 7.759, 16.324], [9.265, 1.157, 16.146], [5.04, 0.134, 18.054], [1.587, 2.7, 18.001], [5.489, 1.034, 15.391], [2.033, 8.195, 15.486], [5.172, 4.619, 15.209], [3.106, 0.038, 16.432], [3.101, 5.083, 14.684], [1.684, 3.284, 15.184], [8.658, 2.488, 17.887], [3.554, 3.088, 16.283], [9.47, 7.493, 17.677], [0.122, 6.426, 15.083], [5.786, 8.705, 14.0], [1.729, 10.24, 14.747], [8.625, 5.131, 15.368], [4.326, 1.37, 16.613], [2.035, 6.707, 14.084], [5.798, 3.165, 13.867], [6.955, 4.021, 16.288]]}, "run_times": ["melt and quench of 2 cells with the learned potential PET-MAD, 64 runs (165 atoms): 2,186 to 5,502 s each on 4 vCPUs (AMD EPYC, Intel Xeon).", "r²SCAN relaxation, 128 runs (165 atoms): 105 to 862 s each on 16 vCPUs (AMD EPYC, Intel Xeon).", "HSE06 single point, 4 runs (165 atoms): 472 to 562 s each on 16 vCPUs (AMD EPYC)."]}